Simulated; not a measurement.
{"material": "amorphous Ni₆₁Al₂₅Nb₉Ta₅", "family": "amorphous metals", "design": {"base": "Ni", "second": "Nb", "second_percent": 9, "third": "Al", "third_percent": 25, "fourth": "Ta", "fourth_percent": 5}, "nominal_atomic_percent": {"Al": 25.0, "Nb": 9.0, "Ni": 61.0, "Ta": 5.0}, "method": "One cell of this glass, which learned potentials quenched from the melt and DFT then relaxed. One cell's values scatter about the glass's. So fast a quench leaves more disorder than a real glass has, and the composition may really crystallise or unmix. VASP then calculated the cells in r²SCAN at one k-point, without spin. A cell counts as relaxed if no force is over 0.15 eV/Å. For the moduli, our DFT code relaxed the atoms of this cell further, to a tolerance of 0.01 eV/Å, in r²SCAN at one k-point, at VASP's volume and with spin treated as in VASP. No atom moved by more than 0.04 Å. Our DFT code then relaxed the atoms again under each of six strains, at ±1%. A cell gives no moduli if an atom then moves by over 0.15 Å. One k-point is coarse for a metal, so a finer mesh could move the moduli either way. The moduli are Voigt's averages, an upper bound. Neighbours are counted within the mean of their solid-angle shells, and their means are over the atoms. The mean bond length averages each kind of bond's median. The formation energy is from the elements' crystals and molecules, whose runs had their own cutoff and k-meshes, with no correction.", "check_against_measurements": {"summary": "Against measurements on amorphous metals, this method's mean error, and its root-mean-square error in a change, were: density 3% high and 9% (31 cases); Young's modulus 9% low and 17% (58 cases, and 2 with no value). Over amorphous materials of all sorts, they were 1% high and 2% for 50 bond lengths, and 1% high and 13% for 53 coordination numbers. No formation energy or thermal conductivity was compared. Magnetisations were compared almost only for alloys rich in Fe, Co and Ni. The spins start parallel, so a dilute alloy can keep a moment here and really be no ferromagnet, as Co₄₅Y₅₅ did, with 0.12 T. Moduli for which DFT relaxed the atoms under strain, as here, weren't compared with measurements. In those that were, a learned potential proposed how the atoms shift, which relaxes them less fully, and so gives stiffer values. So this record's method is probably further below measured moduli, on average, than that comparison shows.", "properties": {"density": {"bar": "missed, with an error in a change of 9%, against a bar of 5.5% and 80% for predicting no change", "least_change_taken_as_resolved": "10%"}, "Young's modulus": {"bar": "unchecked", "least_change_taken_as_resolved": "22%"}}}, "known_limit": "The mean bond length averages each kind of bond's median length, by their numbers. So it isn't a true mean, and can't show a tail of long bonds.", "atoms_in_the_cell": {"Al": 26, "Nb": 9, "Ni": 63, "Ta": 5}, "density_g_per_cm3": 8.019, "youngs_modulus_gpa": 120.696, "mean_coordination": 12.214, "mean_bond_length_angstrom": 2.588, "formation_energy_ev_per_atom": -0.327, "bulk_modulus_gpa": 187.593, "shear_modulus_gpa": 43.329, "failures": [], "structure_from_the_learned_potential": {"cubic_cell_side_angstrom": 10.837, "positions_angstrom": {"Al": [[4.243, 8.661, 4.282], [5.566, 2.099, 8.47], [4.818, 4.484, 5.243], [8.143, 9.998, 9.829], [7.182, 2.984, 2.158], [9.474, 4.363, 6.721], [5.911, 7.258, 2.613], [0.971, 2.59, 3.021], [1.67, 1.663, 5.627], [9.009, 4.697, 2.955], [6.67, 0.425, 0.729], [2.398, 4.805, 8.269], [10.474, 3.342, 0.497], [8.508, 3.424, 9.144], [5.447, 7.141, 0.035], [5.157, 0.466, 4.339], [6.979, 1.21, 6.167], [1.657, 6.395, 4.603], [5.947, 5.836, 7.386], [9.658, 8.301, 0.811], [2.927, 10.24, 7.67], [2.907, 2.177, 8.103], [8.028, 6.454, 10.362], [1.99, 4.371, 1.256], [9.624, 7.0, 6.799], [5.347, 10.285, 9.053]], "Nb": [[7.823, 0.591, 3.512], [3.062, 8.482, 10.099], [10.642, 5.613, 9.117], [8.948, 9.745, 5.748], [4.105, 3.806, 10.336], [4.79, 8.297, 7.08], [1.607, 7.057, 1.733], [0.537, 8.883, 7.805], [3.47, 10.64, 2.03]], "Ni": [[8.634, 1.795, 0.209], [3.847, 6.282, 3.574], [6.07, 2.672, 4.279], [9.004, 10.62, 1.283], [8.203, 5.736, 8.155], [7.212, 9.909, 7.519], [4.516, 4.044, 7.692], [0.592, 7.771, 10.15], [3.812, 8.21, 1.908], [0.472, 4.974, 2.91], [9.577, 10.488, 8.047], [10.807, 8.079, 5.134], [10.191, 1.188, 4.428], [4.372, 2.124, 6.12], [10.633, 10.066, 10.167], [10.079, 5.718, 4.829], [0.981, 0.667, 7.84], [5.667, 6.885, 5.137], [1.574, 0.393, 3.389], [8.342, 4.309, 0.516], [7.225, 8.638, 0.69], [0.306, 0.978, 1.235], [4.247, 6.262, 9.054], [8.462, 3.019, 4.789], [2.178, 7.206, 8.171], [7.353, 7.681, 6.746], [5.85, 9.791, 2.619], [2.02, 5.887, 10.298], [9.425, 2.35, 2.491], [10.369, 5.86, 0.767], [10.385, 1.654, 9.465], [3.44, 2.03, 3.838], [2.77, 2.135, 1.344], [6.176, 5.087, 1.018], [6.331, 4.725, 9.447], [6.537, 9.343, 5.055], [0.215, 3.532, 5.116], [7.539, 5.234, 5.676], [1.583, 3.137, 9.997], [6.358, 2.726, 10.778], [4.385, 1.144, 10.537], [2.343, 8.348, 6.017], [8.079, 6.57, 1.875], [8.134, 8.953, 2.877], [5.214, 1.578, 2.126], [3.496, 6.169, 6.382], [2.518, 3.811, 6.129], [1.909, 8.732, 3.622], [2.518, 4.274, 3.848], [6.609, 5.08, 3.484], [6.471, 8.012, 9.024], [7.15, 3.402, 7.154], [5.01, 9.567, 0.35], [5.054, 10.707, 6.722], [0.555, 3.226, 7.71], [0.703, 10.285, 5.614], [10.231, 7.222, 2.925], [7.743, 1.243, 8.653], [0.809, 5.611, 6.706], [9.137, 8.048, 8.863], [3.812, 5.923, 1.081], [1.352, 9.515, 1.22], [3.113, 10.573, 5.183]], "Ta": [[1.924, 0.52, 10.214], [9.667, 1.684, 6.79], [4.531, 3.958, 2.493], [8.111, 7.173, 4.404], [10.474, 9.798, 3.193]]}}, "structure_relaxed_by_dft": {"cubic_cell_side_angstrom": 10.834, "positions_angstrom": {"Al": [[4.254, 8.66, 4.28], [5.534, 2.093, 8.417], [4.835, 4.477, 5.244], [8.103, 9.919, 9.828], [7.216, 2.995, 2.119], [9.47, 4.389, 6.73], [5.88, 7.199, 2.619], [1.028, 2.56, 3.017], [1.658, 1.647, 5.62], [8.987, 4.735, 2.932], [6.683, 0.399, 0.735], [2.394, 4.795, 8.256], [10.467, 3.365, 0.543], [8.53, 3.393, 9.156], [5.425, 7.124, 0.046], [5.174, 0.476, 4.319], [6.963, 1.189, 6.177], [1.629, 6.394, 4.582], [5.939, 5.833, 7.39], [9.664, 8.278, 0.818], [2.906, 10.291, 7.609], [2.867, 2.193, 8.102], [8.016, 6.514, 10.352], [1.988, 4.364, 1.258], [9.634, 7.011, 6.781], [5.345, 10.324, 9.032]], "Nb": [[7.86, 0.613, 3.509], [3.107, 8.521, 9.991], [10.617, 5.602, 9.134], [8.958, 9.768, 5.78], [4.114, 3.79, 10.35], [4.757, 8.302, 7.097], [1.622, 7.071, 1.692], [0.526, 8.914, 7.83], [3.524, 10.675, 2.01]], "Ni": [[8.668, 1.808, 0.319], [3.835, 6.293, 3.618], [6.083, 2.67, 4.272], [9.015, 10.581, 1.263], [8.194, 5.75, 8.161], [7.208, 9.921, 7.529], [4.507, 4.028, 7.669], [0.596, 7.763, 10.147], [3.808, 8.218, 1.898], [0.45, 4.907, 2.925], [9.546, 10.522, 8.112], [10.804, 8.066, 5.09], [10.206, 1.156, 4.47], [4.35, 2.101, 6.108], [10.602, 10.051, 10.2], [10.05, 5.689, 4.826], [0.92, 0.686, 7.805], [5.673, 6.884, 5.149], [1.592, 0.362, 3.351], [8.325, 4.353, 0.466], [7.217, 8.629, 0.737], [0.305, 0.991, 1.214], [4.243, 6.25, 9.044], [8.45, 3.038, 4.813], [2.156, 7.196, 8.142], [7.348, 7.694, 6.761], [5.836, 9.755, 2.604], [2.052, 5.866, 10.294], [9.493, 2.424, 2.594], [10.373, 5.849, 0.789], [10.395, 1.691, 9.493], [3.43, 2.022, 3.824], [2.76, 2.125, 1.29], [6.154, 5.064, 1.014], [6.342, 4.705, 9.448], [6.556, 9.373, 5.024], [0.181, 3.495, 5.097], [7.522, 5.243, 5.683], [1.565, 3.141, 9.993], [6.402, 2.665, 10.718], [4.4, 1.119, 10.532], [2.335, 8.331, 6.017], [8.063, 6.585, 1.872], [8.136, 8.984, 2.896], [5.25, 1.609, 2.116], [3.502, 6.157, 6.363], [2.509, 3.79, 6.097], [1.913, 8.722, 3.622], [2.508, 4.298, 3.855], [6.613, 5.061, 3.484], [6.42, 8.028, 9.037], [7.201, 3.365, 7.151], [5.031, 9.536, 0.321], [5.06, 10.711, 6.698], [0.541, 3.244, 7.682], [0.754, 10.248, 5.603], [10.245, 7.202, 2.926], [7.656, 1.217, 8.799], [0.804, 5.604, 6.693], [9.103, 8.054, 8.794], [3.804, 5.924, 1.127], [1.416, 9.525, 1.233], [3.121, 10.567, 5.169]], "Ta": [[1.934, 0.463, 10.183], [9.587, 1.716, 6.83], [4.526, 3.951, 2.497], [8.109, 7.192, 4.407], [10.472, 9.805, 3.174]]}}, "run_times": ["melt and quench on the learned potential PET-MAD-S 1.6, 4 runs (97 to 103 atoms): 3,636 to 4,432 s each on 4 vCPUs (AMD EPYC, Intel Xeon).", "tight r²SCAN relaxation in our DFT code, 6 runs (97 to 103 atoms): 26 to 33 s each on 16 vCPUs (AMD EPYC).", "r²SCAN relaxations in our DFT code at a strain of each sign, 33 runs (97 to 103 atoms): 49 to 215 s each on 16 vCPUs (AMD EPYC, Intel Xeon)."]}